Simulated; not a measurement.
{"formula": "Sr2AlH7", "space_group": "C2/c", "property": "orbital make-up of the electronic states", "method": {"name": "r²SCAN, with Löwdin's projections of the states", "program": "our DFT code", "known_error": "In our tests on 61 crystals, our DFT code and VASP agreed within 0.05 eV on a centre and 1 point on a share nine times in ten, but another choice of orbitals often changes a share by 10 to 60% of itself, and typically moves a centre by 0.1 eV, or by 0.3 for an early metal's d and 0.7 for a metal's p."}, "notes": ["Our DFT code projects the states on free atoms' orbitals, made orthogonal by Löwdin's method, and our own script averages over energy, so counts and shares are approximate.", "A shell's centre is the mean energy of the middle 80% of its filled states, over all its element's atoms, and its marks are the means around their 10% and 90% points. Its count includes its share of the bonds, so a formally empty shell has one too.", "Energies are from the valence-band top, and states are counted down to −12 eV, or −17 for Al 3p. A shell may have gaps between its marks, so its centre is a mean and needn't be a level. Weight in a distant band can pull a mark far out, and the centre too.", "The shares of the highest filled and the lowest empty state are means over any states that are degenerate with them. Those within 0.3 eV can differ, since a flatter band nearby can outweigh that state.", "The rest of the states lies in shells that aren't named, such as most elements' outer s, or in no orbital, as between the atoms. Most metals' empty p shells aren't projected on, so their neighbours' counts and shares take in part of that weight.", "The empty d shell of Sr is projected on for the shares, and not for the counts.", "The d shell of Sr is wide enough to take in part of the neighbours' states, so its weight in the filled states can be too high.", "The remaining notes are on the crystal's structure and ground state.", "The gap in r²SCAN is typically 20 to 30% too narrow, by our tests."], "values": {"filled_shells": {"Al 3p": {"electrons_per_atom": 2.3, "centre_eV": -3.09, "lower_mark_eV": -4.8, "upper_mark_eV": -2.1}, "H 1s": {"electrons_per_atom": 1.4, "centre_eV": -2.08, "lower_mark_eV": -5.2, "upper_mark_eV": -0.5}}, "shares_within_0.3_eV_of_the_valence_band_top_percent": {"H 1s": 87, "Sr 4d": 9, "Al 3p": 1, "the rest": 3}, "shares_within_0.3_eV_of_the_conduction_band_bottom_percent": {"Sr 4d": 73, "Al 3p": 6, "H 1s": 5, "the rest": 16}, "shares_of_the_highest_filled_state_percent": {"H 1s": 92, "Sr 4d": 5, "the rest": 3}, "shares_of_the_lowest_empty_state_percent": {"Sr 4d": 70, "Al 3p": 5, "H 1s": 4, "the rest": 21}}, "structure": {"cell": {"a": 13.544, "b": 9.74, "c": 7.99, "beta": 115.17}, "sites": [["Sr", "8f", 0.0939, 0.1701, 0.0214], ["Sr", "8f", 0.1388, 0.4285, 0.4769], ["Al", "8f", 0.1723, 0.1477, 0.6928], ["H", "8f", 0.0587, 0.399, 0.1274], ["H", "8f", 0.0744, 0.0413, 0.7059], ["H", "8f", 0.0893, 0.1709, 0.4596], ["H", "8f", 0.0967, 0.2882, 0.7269], ["H", "8f", 0.2339, 0.2426, 0.3305], ["H", "8f", 0.2391, 0.0045, 0.6671], ["H", "8f", 0.2489, 0.3581, 0.0736]], "relaxed_in": "r²SCAN", "starting_structure": "a calculated one from the Materials Project"}, "ground_state": {"method": "r²SCAN", "program": "our DFT code", "energy_above_hull_meV_per_atom": 0, "magnetic_order": "none"}, "run_times": {"this_property": ["Our DFT code, r²SCAN single point with density of states, 2 runs (40 atoms, 4×4×4 k-mesh, 8×8×8 k-mesh for the density of states): 81 to 96 s each on 16 vCPUs (Intel Xeon).", "Of these, the runs added for the analysis of the shells (methods run: r²SCAN) used 22 vCPU-minutes.", "Of these, the runs added for the analysis of the band edges (methods run: r²SCAN) used 26 vCPU-minutes.", "A calculation may also rest on runs that weren't added for it."]}}